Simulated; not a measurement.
{"formula": "C2H8CuMoN2O4", "space_group": "P2_1/c", "property": "relaxed structure and formation energy", "method": {"name": "r²SCAN+rVV10", "program": "dft", "known_error": "On molecular and organic crystals with hydrogen in our tests, none with a Hubbard U, it put 14 formation energies 0.1 eV per atom below their measured enthalpies, and made volumes 5% too small, on average. Its competing phases and elements may have used any of our builds. Put on one zero, their energies agreed within 0.13 meV per atom in nine of ten, but about one magnetic run in fifty ended in another state."}, "notes": ["The hull is built from a list of measured and predicted phases of these elements, in the same method. Most of those were relaxed by a learned potential and then loosely by DFT, which in a few left the potential's cell as it was.", "In our tests the cohesive energies of 22 transition metals missed by 0.4 eV per atom on average, and a compound carries its elements' errors in proportion.", "The formation energy leaves out zero-point energy, which matters with so much hydrogen, and in our tests those of compounds rich in N–H bonds lay 0.06 to 0.19 eV per atom below their measured enthalpies.", "An organic compound can lie far above the hull and still keep, since its bonds change only over high barriers.", "The groups are judged by their atoms' distances, and leave out bonds to metals.", "A label such as N1 counts that element's sites, in the structure's order.", "Our list of phases has no other structure of this formula, so none was compared.", "r²SCAN binds monovalent Cu in oxides too weakly against divalent Cu and the metal, by about 0.1 eV for each Cu atom in our test against measurement. So it makes Cu₂O unstable against CuO and Cu, though the real one is stable.", "Without a U, the gap in r²SCAN+rVV10 of a compound with moments on an open d shell can be several times too narrow.", "r²SCAN+rVV10 can choose the wrong magnetic order, or give one to a crystal that really has none."], "caution": "Some of these results are doubtful; see the notes after them.", "values": {"formation_energy_eV_per_atom": -0.743, "energy_above_hull_meV_per_atom": 121, "cohesive_energy_eV_per_atom": 4.37, "band_gap_eV": 1.75, "gap_is_direct": false, "least_direct_gap_eV": 1.85, "density_g_per_cm3": 2.88, "volume_Å3_per_atom": 9.07, "magnetic_order": "ferromagnetic", "kind_of_order_is_decided_in_this_method": false, "net_moment_μB_per_formula_unit": 1.0, "covalent_groups_of_non_metals_per_formula_unit": {"C2H8N2": 1}, "dimensions_of_bonding": 2, "is_polar": false, "nearest_neighbours_Å": {"N–H": 1.02, "H–C": 1.09, "Mo–O": 1.75, "Cu–O": 1.94}, "neighbours": {"N1 and N2": "2 H at 1.02 to 1.03 Å (106 to 107° apart), 1 C at 1.47 Å and 1 Cu at 2.00 to 2.01 Å (C–N–Cu 106 to 108°)", "H1 and H5": "1 N at 1.02 to 1.03 Å, facing 1 O at 1.96 to 1.97 Å (N–H···O 159 to 168°)", "H2": "1 N at 1.02 Å, facing 1 O at 2.33 Å (N–H···O 129°)", "H3, H4, H7 and H8": "1 C at 1.09 Å", "H6": "1 N at 1.02 Å, facing 1 O at 2.17 Å (N–H···O 144°)", "Cu": "4 O (2 at 1.94, 1 at 2.41 and 1 at 2.57 Å) and 2 N at 2.00 and 2.01 Å [CuO₄N₂ octahedron, uneven bonds, angles 80 to 104°]", "Mo": "4 O (2 at 1.75, 1 at 1.79 and 1 at 1.80 Å) [MoO₄ tetrahedron]", "C1 and C2": "2 H at 1.09 Å (108 to 110° apart), 1 N at 1.47 Å and 1 C at 1.51 Å (N–C–C 107 to 108°)", "O1": "1 Mo at 1.80 Å and 2 Cu at 1.94 and 2.57 Å", "O2": "1 Mo at 1.79 Å and 1 Cu at 1.94 Å (Mo–O–Cu 137°)", "O3": "1 Mo at 1.75 Å and 1 Cu at 2.41 Å (Mo–O–Cu 142°)", "O4": "1 Mo at 1.75 Å"}, "shortest_distances_of_other_pairs_Å": {"Cu–C": 2.8, "Cu–Cu": 3.21, "Cu–Mo": 3.39}, "lowest_mixture_of_other_formulas": [{"formula": "(NH4)2MoO4", "space_group": "P2_1/c", "share_of_atoms": 0.833, "formation_energy_eV_per_atom": -1.036, "structure_is_from": "the Materials Project"}, {"formula": "C", "share_of_atoms": 0.111}, {"formula": "Cu", "share_of_atoms": 0.056}], "energy_above_that_mixture_meV_per_atom": 121}, "measured": ["Measured at 303 K: a = 9.954 Å, b = 9.436 Å, c = 7.674 Å and β = 107.73° (Gun et al., Acta Crystallographica E, 2008; COD 2219729). The relaxed volume is 4.8% smaller. In the measured cell, the relaxed fractional coordinates put every atom but H within 0.14 Å of its measured place, and every H within 0.26 Å. A measured place of H is often rough, above all where it was found with X-rays, which hardly see H and put it too near the atom that it is bonded to.", "Measured: volume 9.54 Å³/atom (303 K, diffraction)."], "structure": {"cell": {"a": 9.72, "b": 9.336, "c": 7.617, "beta": 109.07}, "sites": [["N", "4e", 0.1605, 0.1812, 0.1925], ["N", "4e", 0.3369, 0.5525, 0.7464], ["H", "4e", 0.0874, 0.2226, 0.0743], ["H", "4e", 0.1394, 0.2301, 0.3004], ["H", "4e", 0.3171, 0.1899, 0.0591], ["H", "4e", 0.3538, 0.1915, 0.7499], ["H", "4e", 0.3568, 0.5778, 0.6256], ["H", "4e", 0.3737, 0.6357, 0.8362], ["H", "4e", 0.3981, 0.0956, 0.4616], ["H", "4e", 0.5168, 0.0931, 0.3246], ["Cu", "4e", 0.1231, 0.5302, 0.6964], ["Mo", "4e", 0.1758, 0.6006, 0.2234], ["C", "4e", 0.3126, 0.2018, 0.1999], ["C", "4e", 0.4039, 0.0857, 0.3215], ["O", "4e", 0.0841, 0.0045, 0.8487], ["O", "4e", 0.0825, 0.7331, 0.6507], ["O", "4e", 0.1849, 0.5075, 0.0281], ["O", "4e", 0.351, 0.6367, 0.3746]], "relaxed_in": "r²SCAN+rVV10", "before_relaxation": {"source": "a measured one from the Crystallography Open Database", "space_group": "P2_1/c", "cell": {"a": 9.954, "b": 9.436, "c": 7.674, "beta": 107.73}, "sites": [["N", "4e", 0.1618, 0.1783, 0.191], ["N", "4e", 0.3317, 0.554, 0.7414], ["H", "4e", 0.1035, 0.2185, 0.0897], ["H", "4e", 0.1479, 0.2202, 0.2894], ["H", "4e", 0.3159, 0.19, 0.0721], ["H", "4e", 0.3433, 0.2123, 0.7427], ["H", "4e", 0.3505, 0.5774, 0.6375], ["H", "4e", 0.3651, 0.623, 0.8242], ["H", "4e", 0.4021, 0.0946, 0.437], ["H", "4e", 0.493, 0.0855, 0.3038], ["Cu", "4e", 0.1223, 0.5315, 0.6929], ["Mo", "4e", 0.1694, 0.6005, 0.2194], ["C", "4e", 0.3096, 0.1961, 0.1942], ["C", "4e", 0.3985, 0.0822, 0.3114], ["O", "4e", 0.0784, 0.0015, 0.8471], ["O", "4e", 0.0827, 0.7333, 0.6511], ["O", "4e", 0.1771, 0.5079, 0.0266], ["O", "4e", 0.3401, 0.6308, 0.3611]]}}, "notes_on_the_results": {"notes": ["DFT reaches this structure both by itself and after a learned potential has taken the relaxation's first steps. No distortion of lower symmetry was looked for, except any that an order of spins or orbitals brings, so the crystal may be unstable against one.", "Another state ties with parallel spins, which are shown by convention.", "The lowest orders that were compared lie within 1 meV per magnetic atom of each other, so in this method the crystal would order only below about 10 K, if at all, unless other pairs of spins couple more strongly.", "Through its 2 N and 4 O, Cu shares an edge with 1 Cu, and corners with 4 Mo. Through its 4 O, Mo shares corners with 4 Cu. That count leaves out C.", "The strongest bonds, judged by their lengths, form layers, and the shortest contact between those is H–H at 2.28 Å. Between atoms other than H it is C–C at 3.18 Å.", "The formation energy is relative to N₂ molecules, H₂ molecules, fcc Cu, bcc Mo, graphite and O₂ molecules.", "The relaxed crystal is itself among the listed phases, and the Materials Project or the COD lists a sample in its space group.", "The magnetic order is undecided, since the lowest states are too close to rank with confidence.", "The band gap runs from the top of the valence bands at the zone-boundary point k = (0.5, 0, 0) in the majority spin to the bottom of the conduction bands at the zone-boundary point k = (0.5, 0, 0) in the other. The least direct gap within one spin lies at the zone-boundary point k = (0.5, 0, 0). Here k is in the reciprocal axes of the conventional cell."]}, "run_times": {"relaxation_and_ground_state": ["The learned potential PET-MAD, first guess at the structure, which DFT may not use (72 atoms): 21 s on 4 vCPUs (Intel Xeon).", "r²SCAN+rVV10 single point, 23 runs: from 9 s (72 atoms, 12 k-points, light settings) to 51 s (144 atoms, 9 k-points, spin-polarised, light settings) on 16 vCPUs, summing to 8.8 min.", "r²SCAN+rVV10 relaxation, 5 runs (spin-polarised): from 31 s (72 atoms, 12 k-points, 7 steps) to 99 s (72 atoms, 60 k-points, 2 steps) on 16 vCPUs (AMD EPYC), summing to 5.1 min.", "r²SCAN+rVV10 single point with band energies, 3 runs (72 atoms, 60 k-points, spin-polarised): from 40 s (bands at 9 k-points) to 63 s (bands at 50 k-points) on 16 vCPUs (AMD EPYC), summing to 2.5 min.", "Together these used 4.4 vCPU-hours."]}}